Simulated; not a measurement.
{"formula": "HfTiNi2Sn2", "space_group": "Pm", "property": "orbital make-up of the electronic states", "method": {"name": "r²SCAN, with Löwdin's projections of the states", "program": "our DFT code", "known_error": "In our tests on 61 crystals, our DFT code and VASP agreed within 0.05 eV on a centre and 1 point on a share nine times in ten, but another choice of orbitals often changes a share by 10 to 60% of itself, and typically moves a centre by 0.1 eV, or by 0.3 for an early metal's d and 0.7 for a metal's p."}, "notes": ["Our DFT code projects the states on free atoms' orbitals, made orthogonal by Löwdin's method, and our own script averages over energy, so counts and shares are approximate.", "A shell's centre is the mean energy of the middle 80% of its filled states, over all its element's atoms, and its marks are the means around their 10% and 90% points. Its count includes its share of the bonds, so a formally empty shell has one too.", "Energies are from the valence-band top, and states are counted down to −12 eV, or −17 for Hf 5d, Ti 3d, Sn 5s and Sn 5p. A shell may have gaps between its marks, so its centre is a mean and needn't be a level. Weight in a distant band can pull a mark far out, and the centre too.", "The shares of the highest filled and the lowest empty state are means over any states that are degenerate with them. Those within 0.3 eV can differ, since a flatter band nearby can outweigh that state.", "The rest of the states lies in shells that aren't named, such as most elements' outer s, or in no orbital, as between the atoms. Most metals' empty p shells aren't projected on, so their neighbours' counts and shares take in part of that weight.", "These states are calculated without spin–orbit coupling, which would split Hf 5d and Sn 5p.", "The remaining notes are on the crystal's structure and ground state.", "In an intermetallic compound, boride, carbide or silicide of a transition metal, the gap in r²SCAN can be too wide as well as too narrow."], "structure": {"cell": {"a": 8.479, "b": 4.24, "c": 12.715, "beta": 109.46}, "sites": [["Hf", "1a", 0, 0, 0], ["Hf", "1a", 0.2496, 0, 0.4986], ["Hf", "1a", 0.5015, 0, 0.0013], ["Hf", "1b", 0.1244, 0.5, 0.7485], ["Ti", "1a", 0.7504, 0, 0.5], ["Ti", "1b", 0.3756, 0.5, 0.2512], ["Ti", "1b", 0.6261, 0.5, 0.75], ["Ti", "1b", 0.8757, 0.5, 0.2501], ["Ni", "1a", 0.0573, 0, 0.6217], ["Ni", "1a", 0.3159, 0, 0.1293], ["Ni", "1a", 0.5657, 0, 0.6245], ["Ni", "1a", 0.8144, 0, 0.1296], ["Ni", "1b", 0.1873, 0.5, 0.3717], ["Ni", "1b", 0.441, 0.5, 0.8733], ["Ni", "1b", 0.6864, 0.5, 0.3747], ["Ni", "1b", 0.9331, 0.5, 0.8732], ["Sn", "1a", 0.1254, 0, 0.2498], ["Sn", "1a", 0.38, 0, 0.7487], ["Sn", "1a", 0.6272, 0, 0.2542], ["Sn", "1a", 0.8695, 0, 0.7474], ["Sn", "1b", 0.2518, 0.5, 0.0026], ["Sn", "1b", 0.5052, 0.5, 0.5], ["Sn", "1b", 0.7512, 0.5, 0.0018], ["Sn", "1b", 0.9933, 0.5, 0.4956]], "relaxed_in": "r²SCAN", "starting_structure": "a calculated one from the Open Quantum Materials Database"}, "values": {"filled_shells": {"Hf 5d": {"electrons_per_atom": 3.1, "centre_eV": -2.22, "lower_mark_eV": -6.0, "upper_mark_eV": -0.5}, "Ti 3d": {"electrons_per_atom": 2.9, "centre_eV": -1.52, "lower_mark_eV": -4.1, "upper_mark_eV": -0.4}, "Ni 3d": {"electrons_per_atom": 8.8, "centre_eV": -2.17, "lower_mark_eV": -3.1, "upper_mark_eV": -1.2}, "Sn 5s": {"electrons_per_atom": 1.4, "centre_eV": -7.78, "lower_mark_eV": -9.1, "upper_mark_eV": -4.2}, "Sn 5p": {"electrons_per_atom": 3.2, "centre_eV": -2.69, "lower_mark_eV": -4.8, "upper_mark_eV": -0.7}}, "shares_within_0.3_eV_of_the_valence_band_top_percent": {"Ti 3d": 46, "Hf 5d": 31, "Sn 5p": 12, "Ni 3d": 5, "the rest": 6}, "shares_within_0.3_eV_of_the_conduction_band_bottom_percent": {"Ni 3d": 33, "Ti 3d": 32, "Hf 5d": 19, "Sn 5p": 14, "the rest": 3}, "shares_of_the_highest_filled_state_percent": {"Ti 3d": 53, "Hf 5d": 35, "Sn 5p": 4, "Ni 3d": 1, "the rest": 7}, "shares_of_the_lowest_empty_state_percent": {"Ni 3d": 38, "Ti 3d": 27, "Hf 5d": 19, "Sn 5p": 14, "the rest": 2}}, "ground_state": {"method": "r²SCAN", "program": "our DFT code", "energy_above_hull_meV_per_atom": 9, "magnetic_order": "none"}, "run_times": {"this_property": ["Our DFT code, r²SCAN single point with density of states (24 atoms, 84 k-points, 455-point k-mesh for the density of states): 4.2 min on 16 vCPUs (AMD EPYC)."]}}